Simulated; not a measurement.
{"formula": "Pd6Cu5Si", "space_group": "Cmmm", "property": "plasma frequency and Fermi velocity", "method": {"name": "r²SCAN", "program": "The DFT code and BoltzTraP2 26.3.1", "known_error": "In our tests on 28 metals, its plasma frequencies missed the measured ones by 13% in the median and were mostly too high, most of all in the magnets Fe and FeSn, at 1.7 and 2.6 times the measured."}, "notes": ["BoltzTraP2 interpolated the bands from 10958 irreducible k-points. The sums over the Fermi surface are at 300 K, without spin–orbit coupling. The plasma frequency is Drude's, unscreened. All electrons are taken to have one mean free path λ, which isn't calculated. Correlations that make electrons heavier are left out."], "values": {"plasma_frequency_eV": 4.42, "rms_fermi_velocity_1e5_m_per_s": 6.79, "resistivity_times_mean_free_path_1e-16_ohm_m2": 18.1, "lowest_plasma_frequency_eV": 4.17, "highest_plasma_frequency_eV": 4.86, "resistivity_times_mean_free_path_along_best_axis_1e-16_ohm_m2": 14.9, "resistivity_times_mean_free_path_along_worst_axis_1e-16_ohm_m2": 20.7}, "structure": {"cell": {"a": 4.217, "b": 12.632, "c": 5.934}, "sites": [["Pd", "4k", 0, 0, 0.262], ["Pd", "8n", 0, 0.3406, 0.2552], ["Cu", "2b", 0.5, 0, 0], ["Cu", "4i", 0, 0.1701, 0], ["Cu", "4j", 0, 0.1744, 0.5], ["Si", "2c", 0.5, 0, 0.5]], "relaxed_in": "r²SCAN", "starting_structure": "a calculated one from the Alexandria database"}, "ground_state": {"method": "r²SCAN", "program": "dft", "energy_above_hull_meV_per_atom": 0, "magnetic_order": "none"}, "notes_on_the_results": {"notes": ["The plasma frequency is 4.86 eV along a, 4.18 along b and 4.17 along c, with a root mean square of 4.42. On their own k-mesh, these sums have 0.21 states per eV and atom at the Fermi level.", "The resistivity times λ is 14.9 × 10⁻¹⁶ Ω m² along a, 19.9 along b and 20.7 along c, with a harmonic mean of 18.1."]}, "run_times": {"this_property": ["r²SCAN single point with band energies, 32 runs (12 atoms, 320 k-points): from 12 s (bands at 99 k-points) to 34 s (bands at 730 k-points) on 16 vCPUs (AMD EPYC), summing to 13 min.", "BoltzTraP2, band interpolation and Boltzmann transport, 4 runs (12 atoms, 6 bands): from 7 s (99 irreducible k-points) to 16 s (1,530 irreducible k-points) on 4 vCPUs (Intel Xeon), summing to 38 s.", "BoltzTraP2, band interpolation and Boltzmann transport, 2 runs (12 atoms, 6 bands): 51 s (4,048 irreducible k-points) and 8.5 min (10,958 irreducible k-points) on 32 vCPUs (AMD EPYC).", "Together these used 8.4 vCPU-hours."]}}